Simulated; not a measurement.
{"material": "amorphous Si₆₅Al₂₂Y₁₃ oxynitride with 48% N", "family": "silicate glasses and oxynitrides", "design": {"base": "Si", "second": "Al", "second_percent": 22, "third": "Y", "third_percent": 13, "fourth": null, "fourth_percent": 0, "nitrogen": 48}, "nominal_atomic_percent": {"Al": 8.9, "N": 28.58, "O": 30.96, "Si": 26.3, "Y": 5.26}, "method": "One cell of this glass, which learned potentials quenched from the melt and DFT then relaxed. One cell's values scatter about the glass's. Springs kept the hot anions from pairing. So fast a quench leaves more disorder than a real glass has, and the composition may really crystallise or unmix. VASP then calculated the cells in r²SCAN+rVV10 at one k-point, without spin. A cell counts as relaxed if no force is over 0.15 eV/Å. A learned potential proposes how the ions follow a strain or a field, and directions in which it slides are pinned. That can leave one cell's modulus a fifth too high. The moduli are Voigt's averages, an upper bound. Neighbours are counted within 1.32 times the cation's usual distance to its three nearest anions, and their means are over the cations. The mean bond length averages each kind of bond's median. The formation energy is from the elements' crystals and molecules, whose runs had their own cutoff and k-meshes, with no correction. The electrons' responses are plain r²SCAN's. The spectrum is of independent electrons on a finer mesh, with the empty bands raised by HSE06's shift. Tauc's line is fitted where α is 30,000 to 200,000 per cm, and no gap is given where it ends well below the cells' lowest transitions. The index is at 633 nm, from ε∞ in a finite field, with that spectrum's dispersion.", "check_against_measurements": {"summary": "Against measurements on dense films and bulk glasses of oxides and oxynitrides, this method's mean error, and its root-mean-square error in a change, were: density 1% low and 5% (45 cases); Young's modulus 18% low and 21% (29 cases); index 1% high and 3% (34 cases); dielectric constant κ 3% low and 37% (76 cases); Tauc gap 13% low and 23% (31 cases, and 1 with no value). Over amorphous materials of all sorts, they were 1% high and 2% for 50 bond lengths, and 1% high and 13% for 53 coordination numbers. No formation energy or thermal conductivity was compared.", "properties": {"density": {"bar": "met", "least_change_taken_as_resolved": "12%"}, "Young's modulus": {"bar": "missed, with an error in a change of 21% (23% among films), against a bar of 11% and 64% for predicting no change", "least_change_taken_as_resolved": "26%"}, "refractive index": {"bar": "missed, with an error in a change of 4.1% among films, against a bar of 3.5% and 19% for predicting no change", "least_change_taken_as_resolved": "7%"}, "dielectric constant κ": {"bar": "missed, with an error in a change of 37% (45% among films), against a bar of 15% and 90% for predicting no change", "least_change_taken_as_resolved": "45%"}, "Tauc gap": {"bar": "missed, with an error in a change of 23%, against a bar of 9% and 39% for predicting no change", "least_change_taken_as_resolved": "26%"}, "mean bond length": {"bar": "missed, with an error in a change of 2.7% among films, against a bar of 2% and 22% for predicting no change", "least_change_taken_as_resolved": "4%"}, "mean coordination number": {"bar": "missed, with an error in a change of 13% (15% among films), against a bar of 10% and 69% for predicting no change", "least_change_taken_as_resolved": "17%"}}}, "atoms_in_the_cell": {"Al": 9, "N": 29, "O": 31, "Si": 26, "Y": 6}, "density_g_per_cm3": 3.308, "youngs_modulus_gpa": 169.566, "mean_coordination": 4.585, "mean_bond_length_angstrom": 1.895, "formation_energy_ev_per_atom": -2.182, "static_dielectric_constant": 8.93, "refractive_index": 1.873, "tauc_gap_ev": 4.842, "bulk_modulus_gpa": 119.891, "shear_modulus_gpa": 67.061, "electronic_dielectric_constant": 3.422, "hse06_gap_between_levels_at_gamma_ev": 4.463, "failures": [], "structure_from_the_learned_potential": {"cubic_cell_side_angstrom": 10.648, "positions_angstrom": {"Al": [[2.597, 1.009, 1.479], [9.032, 7.96, 6.453], [10.623, 3.215, 9.221], [9.182, 1.115, 3.211], [3.914, 8.502, 2.485], [8.077, 6.923, 9.843], [4.475, 3.087, 1.744], [3.947, 10.136, 7.781], [7.184, 1.485, 5.236]], "N": [[4.347, 9.245, 4.36], [5.357, 1.87, 5.157], [3.689, 3.699, 6.352], [8.027, 3.414, 1.277], [7.607, 0.204, 3.888], [7.005, 5.463, 10.194], [2.708, 8.241, 1.019], [2.038, 5.254, 4.182], [10.413, 1.454, 9.342], [4.613, 6.845, 10.487], [1.842, 6.426, 6.729], [8.26, 8.889, 2.094], [4.958, 9.113, 8.977], [0.129, 0.415, 3.829], [7.997, 1.737, 6.907], [6.474, 4.715, 6.78], [2.7, 10.148, 2.684], [9.368, 8.801, 4.742], [8.473, 6.763, 8.069], [0.28, 8.613, 2.392], [6.008, 7.65, 6.931], [8.4, 2.611, 4.085], [7.65, 2.475, 9.717], [2.454, 5.513, 1.328], [1.29, 0.039, 0.567], [1.547, 8.974, 4.951], [9.427, 1.182, 1.364], [2.653, 1.026, 4.996], [8.239, 6.488, 5.584]], "O": [[3.58, 1.095, 7.414], [4.615, 4.992, 8.709], [7.37, 4.948, 3.535], [4.097, 4.267, 3.027], [1.23, 3.976, 10.169], [4.216, 6.075, 5.674], [6.04, 2.788, 2.755], [5.465, 9.958, 6.569], [0.38, 4.157, 2.211], [6.706, 8.386, 4.376], [4.335, 1.349, 1.418], [5.223, 9.12, 1.399], [0.114, 4.056, 7.664], [7.057, 8.456, 10.384], [4.085, 6.856, 3.02], [2.109, 6.695, 9.473], [2.748, 8.91, 7.293], [5.575, 2.565, 8.128], [9.436, 4.488, 9.787], [4.872, 4.048, 0.401], [7.035, 0.423, 0.838], [9.49, 7.213, 0.267], [9.213, 6.54, 2.802], [0.752, 2.947, 4.606], [6.809, 0.178, 8.657], [9.253, 9.918, 10.291], [8.029, 9.274, 7.24], [0.057, 8.33, 7.193], [0.144, 1.33, 6.367], [9.964, 4.916, 4.526], [2.434, 2.786, 1.555]], "Si": [[10.389, 0.554, 0.103], [0.966, 1.349, 4.963], [2.848, 6.796, 0.256], [8.02, 1.803, 0.608], [1.535, 8.122, 6.449], [1.566, 4.086, 1.061], [6.996, 1.767, 8.293], [7.975, 4.08, 10.345], [0.66, 4.351, 3.787], [0.133, 9.336, 4.003], [2.827, 10.036, 4.4], [3.154, 5.584, 2.887], [2.787, 5.329, 5.77], [5.303, 8.465, 10.535], [3.86, 1.883, 6.002], [5.525, 8.61, 5.471], [7.208, 6.255, 6.927], [7.562, 3.429, 2.864], [5.119, 3.985, 7.508], [8.651, 5.85, 4.131], [7.998, 9.215, 3.813], [6.456, 9.353, 7.832], [7.934, 9.68, 0.631], [9.553, 7.76, 1.811], [1.585, 9.334, 1.56], [5.34, 5.302, 10.224]], "Y": [[9.509, 3.249, 6.119], [0.182, 6.057, 8.511], [3.893, 7.03, 7.981], [9.602, 0.161, 7.757], [5.516, 0.409, 2.947], [5.473, 4.25, 4.722]]}}, "structure_relaxed_by_dft": {"cubic_cell_side_angstrom": 10.653, "positions_angstrom": {"Al": [[2.596, 1.02, 1.487], [9.041, 7.961, 6.464], [0.007, 3.217, 9.214], [9.184, 1.113, 3.219], [3.907, 8.523, 2.488], [8.088, 6.927, 9.846], [4.491, 3.094, 1.748], [3.948, 10.136, 7.773], [7.182, 1.484, 5.232]], "N": [[4.344, 9.237, 4.377], [5.348, 1.866, 5.162], [3.695, 3.705, 6.365], [8.02, 3.418, 1.277], [7.612, 0.198, 3.89], [7.013, 5.47, 10.194], [2.719, 8.268, 0.991], [2.043, 5.252, 4.18], [10.409, 1.458, 9.347], [4.617, 6.852, 10.48], [1.863, 6.429, 6.725], [8.264, 8.889, 2.095], [4.956, 9.125, 8.983], [0.128, 0.409, 3.834], [7.989, 1.74, 6.906], [6.481, 4.713, 6.791], [2.711, 10.149, 2.689], [9.365, 8.797, 4.743], [8.483, 6.766, 8.071], [0.287, 8.61, 2.394], [6.017, 7.647, 6.939], [8.399, 2.61, 4.09], [7.638, 2.478, 9.723], [2.454, 5.53, 1.332], [1.278, 0.061, 0.597], [1.54, 8.974, 4.954], [9.422, 1.199, 1.37], [2.643, 1.023, 5.007], [8.257, 6.486, 5.591]], "O": [[3.564, 1.095, 7.429], [4.621, 4.996, 8.713], [7.368, 4.957, 3.539], [4.116, 4.282, 3.024], [1.246, 3.978, 10.173], [4.239, 6.082, 5.651], [6.048, 2.779, 2.759], [5.461, 9.95, 6.582], [0.381, 4.168, 2.205], [6.701, 8.379, 4.379], [4.333, 1.355, 1.43], [5.235, 9.119, 1.405], [0.124, 4.062, 7.654], [7.058, 8.463, 10.382], [4.082, 6.879, 3.01], [2.106, 6.695, 9.477], [2.759, 8.905, 7.281], [5.569, 2.559, 8.133], [9.449, 4.48, 9.787], [4.88, 4.053, 0.402], [7.038, 0.42, 0.843], [9.498, 7.222, 0.264], [9.218, 6.541, 2.802], [0.744, 2.949, 4.604], [6.82, 0.17, 8.665], [9.257, 9.93, 10.307], [8.033, 9.271, 7.244], [0.064, 8.317, 7.192], [0.13, 1.332, 6.369], [9.968, 4.917, 4.519], [2.442, 2.798, 1.573]], "Si": [[10.389, 0.569, 0.111], [0.957, 1.351, 4.968], [2.852, 6.806, 0.253], [8.015, 1.808, 0.605], [1.542, 8.116, 6.443], [1.577, 4.096, 1.062], [6.992, 1.765, 8.298], [7.983, 4.085, 10.349], [0.662, 4.354, 3.785], [0.127, 9.337, 4.007], [2.827, 10.035, 4.41], [3.162, 5.597, 2.89], [2.803, 5.334, 5.766], [5.297, 8.476, 10.539], [3.853, 1.88, 6.014], [5.521, 8.598, 5.483], [7.223, 6.249, 6.933], [7.569, 3.435, 2.869], [5.123, 3.982, 7.515], [8.654, 5.857, 4.132], [7.992, 9.209, 3.816], [6.462, 9.35, 7.843], [7.934, 9.678, 0.632], [9.561, 7.764, 1.812], [1.588, 9.342, 1.559], [5.347, 5.306, 10.226]], "Y": [[9.502, 3.266, 6.129], [0.185, 6.069, 8.513], [3.898, 7.031, 7.988], [9.594, 0.168, 7.76], [5.519, 0.402, 2.942], [5.48, 4.24, 4.726]]}}, "run_times": ["melt and quench on the learned potential PET-MAD-S 1.6 (with VASP's single points, to correct its pressure), 6 runs (99 to 104 atoms): 5,403 to 7,793 s each on 4 vCPUs (AMD EPYC).", "r²SCAN+rVV10 relaxation in VASP, 6 runs (99 to 104 atoms): 174 to 366 s each on 16 vCPUs (AMD EPYC, Intel Xeon).", "r²SCAN response to a field in VASP, 4 runs (99 to 104 atoms): 520 to 1,455 s each on 16 vCPUs (AMD EPYC, Intel Xeon).", "r²SCAN+rVV10 force constants in VASP, 4 runs (99 to 104 atoms): 359 to 580 s each on 16 vCPUs (AMD EPYC, Intel Xeon).", "r²SCAN+rVV10 elastic constants in VASP, 6 runs (99 to 104 atoms): 588 to 870 s each on 16 vCPUs (AMD EPYC, Intel Xeon).", "HSE06 levels in VASP, 4 runs (99 to 104 atoms): 107 to 165 s each on 16 vCPUs (AMD EPYC, Intel Xeon).", "r²SCAN optical spectrum in VASP, 4 runs (99 to 104 atoms): 422 to 810 s each on 16 vCPUs (AMD EPYC, Intel Xeon)."]}